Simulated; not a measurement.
{"formula": "K2CuRh3F12", "space_group": "C2/m", "property": "magnetic ground state among collinear orders", "method": {"name": "r²SCAN", "program": "dft", "known_error": "On oxides and halides that come out as metals without a U in our tests, it told rightly whether a magnet has a net moment or is an antiferromagnet in 25 of 44, and gave moments to 32 of 38 that have no magnetic order. Its competing phases and elements may have used any of our builds. Put on one zero, their energies agreed within 0.13 meV per atom in nine of ten, but about one magnetic run in fifty ended in another state."}, "notes": ["The moments are spins alone, and a site's is that within a sphere whose radius is about 0.4 of its atom's shortest bond. That holds only a third to three quarters of a 4d or 5d ion's spin.", "A label such as Rh1 counts that element's sites, in the structure's order.", "Without a U, r²SCAN can turn an insulating oxide or halide with moments into a metal.", "r²SCAN can give a metal moments that are too large, or that the real one lacks, and can choose the wrong order."], "caution": "Some of these results are doubtful; see the notes after them.", "structure": {"cell": {"a": 12.711, "b": 7.234, "c": 12.981, "beta": 108.2}, "sites": [["K", "4i", 0.2376, 0, 0.5865], ["K", "4i", 0.2537, 0, 0.9203], ["Cu", "4i", 0.2442, 0, 0.2511], ["Rh", "2a", 0, 0, 0], ["Rh", "2d", 0, 0.5, 0.5], ["Rh", "8j", 0.0046, 0.2504, 0.7471], ["F", "4i", 0.0511, 0, 0.7122], ["F", "4i", 0.1615, 0, 0.0784], ["F", "4i", 0.3383, 0, 0.4251], ["F", "4i", 0.4581, 0, 0.7812], ["F", "8j", 0.0376, 0.296, 0.4145], ["F", "8j", 0.0444, 0.2005, 0.9053], ["F", "8j", 0.1569, 0.1995, 0.2891], ["F", "8j", 0.1658, 0.2991, 0.782]], "relaxed_in": "r²SCAN", "starting_structure": "a calculated one from the Alexandria database"}, "values": {"magnetic_order": "antiferromagnetic", "kind_of_order_is_decided_in_this_method": false, "net_moment_μB_per_formula_unit": 0.0, "site_moments_μB": {"Cu": [0.52, -0.52], "Rh1": [0.46, -0.46], "Rh3": [0.11, -0.11]}, "list_of_orders": [{"order": "parallel spins on Cu (0.1 μB on Rh)", "energy_meV_per_magnetic_atom": 0}, {"order": "spins opposed in 1/3 of the Cu–Cu pairs at 7.33 Å and 1/6 at 7.42 Å (0.1 μB on Rh)", "energy_meV_per_magnetic_atom": 5.0}, {"order": "spins opposed in 2/3 of the Cu–Cu pairs at 7.33 Å and 1/3 at 7.42 Å (0.1 μB on Rh)", "energy_meV_per_magnetic_atom": 9.8}]}, "ground_state": {"method": "r²SCAN", "program": "dft", "energy_above_hull_meV_per_atom": 60}, "notes_on_the_results": {"notes": ["By their coarse meshes of k-points, the list's energies can be several meV off.", "The crystal's relaxation began in space group R-3m with 18 atoms in the primitive cell, and didn't keep that symmetry.", "The magnetic order is undecided, since the orders that were compared may have ended in different structures or states. The values are for the one that ends lowest. Spins are opposed in all of the Cu–Rh1 pairs at 3.73 Å. The spins form alternating (001) layers, 3.1 to 6.1 Å apart.", "This is the lowest state found from 15 collinear starts. The list's distances and energies, per magnetic atom, are from rougher runs with fewer k-points, on the structure relaxed from parallel spins. The order that ends lowest has all of Cu–Rh at 3.71 Å, 1/3 of Cu–Cu at 7.33 Å and 1/6 at 7.42 Å opposed. With the two compared states relaxed and with the full k-points, this state lies 34 meV per magnetic atom below the state whose large Cu spins are parallel. The list leaves out further states, from +21 up. The atoms that count as magnetic here are all of the Cu and 1/6 of the Rh.", "This order ends lower than any in the list, after a relaxation that strains the crystal by up to 2.7% and shifts atoms by up to 0.14 Å.", "The spins lie far apart for so large a coupling. So the final difference probably comes from a distortion or a state that only one of the orders reached.", "The ground state leaves out spin–orbit coupling, which is strong on Rh, and can change or remove the moments, and with them the order and any gap."]}}